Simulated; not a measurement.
{"formula": "LaRhCu2", "space_group": "Pmmn", "property": "Bader charges", "method": {"name": "r²SCAN, with Bader's analysis of the density", "program": "our DFT code", "known_error": "In our tests on over 100 crystals, our DFT code's and VASP's mean charges of an element differed by 0.01 e in the median, and by about 0.3 e at most, in perchlorates, where our DFT code's match a calculation with all the electrons."}, "notes": ["A Bader charge is not an oxidation state: in a salt it's usually smaller, and in an alloy it also counts how the atoms share the space.", "Our own script averages the atoms' charges, and gives any maximum of the density on a bond between two like atoms of a non-metal or metalloid to those atoms.", "Electrons between the atoms, as in an electride, count as an atom's unless the density has a maximum there."], "values": {"mean_charges_e": {"La": 1.33, "Rh": -0.99, "Cu": -0.17}, "mean_basin_volumes_Å3": {"La": 21.2, "Rh": 20.8, "Cu": 14.7}}, "structure": {"origin_choice": 2, "cell": {"a": 4.391, "b": 5.353, "c": 6.062}, "sites": [["La", "2a", 0.25, 0.25, 0.1159], ["Rh", "2b", 0.25, 0.75, 0.2532], ["Cu", "4e", 0.25, 0.0208, 0.6054]], "relaxed_in": "r²SCAN", "starting_structure": "a calculated one from the Alexandria database"}, "ground_state": {"method": "r²SCAN", "program": "our DFT code", "energy_above_hull_meV_per_atom": 99, "magnetic_order": "none"}, "run_times": {"this_property": ["Our DFT code, r²SCAN single point with Bader charges (8 atoms, 630 k-points): 39 s on 4 vCPUs (AMD EPYC)."]}}